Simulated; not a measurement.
{"film": "amorphous In₂O₃", "defect": "one added H", "method": "Plane-wave PAW DFT in VASP 6.6.1, with the potentials In_d, Ga_d_GW, Zn, O and H, at 450 eV, in a periodic amorphous cell of about 72 metal atoms, made self-consistent at the one k-point (¼, ¼, ¼). Each run begins with a rough one in PBEsol, which in a charged cell gives a BRMIX warning, as it starts from neutral atoms. Every run is a single point at a structure that r²SCAN relaxed in our DFT code, in a cell that a learned potential had quenched. A defect's structure is a minimum from a search about one site. It needn't be the lowest there, nor its charge the stable one. The cell has one defect for about 100 O, and a uniform background cancels any charge. Its O are matched to the perfect film's by the least movement, which also names any vacant site, and a distance from the defect is from the nearest of that site and its H. r²SCAN and LAK are meta-GGAs, and HSE06 is a screened hybrid. A quadrupole coupling, as NMR sees it, is C_Q = eQV_zz/h, where V_zz is the largest principal value in size of the electric field gradient at the nucleus, with the atoms at rest and no spin. η is that tensor's asymmetry, from 0 to 1, and near 1 the sign of C_Q means little. Q is 2.85783 for ²H, −25.58 for ¹⁷O, 772 for ¹¹⁵In, 107 for ⁷¹Ga and 122 for ⁶⁷Zn, in mb (Pyykkö, Mol. Phys. 116, 1328, 2018), the last good to 8%. The cores are frozen, so their polarisation is left out. The atoms described are any H, any hydroxyl's O, the nearest metal to any H on metal and, where electrons are trapped, the nearby metal or pair of metals whose spheres gain most s electrons in r²SCAN. Beside an H, those must also match the metals that hold the electrons in our DFT code. If that leaves no O or no metal, the most changed one is added, which is that within 4 Å whose 1s level the defect moves most, up or down. In, Ga and Zn count as bonded to O within 2.65, 2.35 and 2.5 Å, and to H within 2.45, 2.2 and 2.25, and H to O within 1.3.", "film's_making": "The film is modelled by 7 cubic, periodic and stoichiometric cells of 180 atoms, with no surface and no hydrogen of their own. A learned potential cooled each from a melt, at 30 K/ps from 1,900 to 700 K, at no pressure. Most compositions were cooled more slowly, but those like this one then tend to crystallise. 5 more of this film's cells were dropped for beginning to crystallise. r²SCAN relaxed the cells to zero pressure, though a cube keeps a shear stress of about 1 GPa, and aged them: it put a vacancy (neutral, and +2) or a proton at each O, or a hydride beside each metal atom, relaxed, undid that and relaxed again, and kept any form that was over 0.04 eV lower with no O–O or metal–metal bond. A wider search can still find lower ones. A sputtered or ALD film isn't made so, and its structure may differ.", "known_errors": "Against PySCF's r²SCAN with all electrons in 11 small molecules, the gradients at In, Ga and Zn were on average 10 to 12% too small with the usual potentials, and 2 to 4% with semicore ones, which free the next s and p shells. With either they were about 4% too small at O, and 3% too large at H. In four cells of amorphous InGaZnO₄, semicore potentials raised In's by 10%, Ga's by 9% and Zn's by 4%. No value here is corrected for that. In five defects' cells with the usual potentials, a cutoff of 600 eV or four k-points moved an element's in r²SCAN by under 1% on average. No larger cell was tried, and no second code has repeated a film.", "lab_check": "Against seven measured couplings of Zn, Ga and O in crystalline oxides and hydroxides, r²SCAN's median miss was 20%, which misses our bar of 15%, LAK's 20% and HSE06's 18%. r²SCAN's were 20 to 26% too small at three Ga, 43% at the one Zn, and up to 17% too large at three O. With semicore potentials, which we tried afterwards, its median miss was 18%. We found none at In or H, or in a film.", "series": "Quadrupole couplings: added H atoms in amorphous In₂O₃", "cell": {"name": "cell 7, site 157", "atoms_with_no_defect": "In72 O108", "side_Å": 13.59, "film's_density_g/cm³": 6.77}, "charge": "+1", "hydrogen_is": "a hydroxyl", "atoms_within_4_Å_of_the_defect_or_described_below,_by_their_numbers_in_this_cell,_xyz_in_Å": "H 180: 0.00 0.00 0.00; O 157: -0.86 0.46 0.06; O 148: 1.60 -0.87 0.93; In 25: -2.22 -0.87 1.15; In 50: -0.37 2.63 0.68; In 24: 2.51 -1.64 -0.73; O 79: 1.46 2.25 1.63; O 164: -1.65 -2.71 0.17; In 35: -2.59 1.39 -1.44; O 144: -1.11 -1.14 2.87; In 27: 0.89 -2.04 2.60; O 128: -1.46 2.06 2.37; O 83: -1.42 2.99 -1.06; In 26: 2.64 0.54 2.21; O 168: 2.21 -0.92 -2.62; O 81: -3.56 0.12 -0.15; O 96: 0.32 1.54 -3.34; O 139: -0.61 -1.77 -3.40; O 150: 1.33 -0.17 3.70; In 42: -0.63 0.79 3.83", "about_this_form": ["A wider search in r²SCAN has since found a lower form at this site and charge.", "The film doesn't go back once this defect is undone, so its changes include a lasting rearrangement."], "nuclei": [{"nucleus": "²H of atom 180", "is": "a hydroxyl's H", "neighbours_(and_how_many_O_each_metal_has)": "nearest O at 0.974 and 2.05 Å; its O has In at 2.19 Å (5 O), In at 2.31 Å (6 O), In at 2.47 Å (5 O)", "C_Q_MHz": {"r²SCAN": 0.275, "LAK": 0.275, "HSE06": 0.276}, "η": {"r²SCAN": 0.06, "LAK": 0.06, "HSE06": 0.06}}, {"nucleus": "¹⁷O of atom 157", "is": "a hydroxyl's O", "neighbours_(and_how_many_O_each_metal_has)": "In at 2.19 Å (5 O), In at 2.31 Å (6 O), In at 2.47 Å (5 O); H at 0.974 Å", "from_the_defect_Å": 0.97, "in_the_perfect_film": "In at 2.03 Å (4 O), In at 2.13 Å (6 O), In at 2.15 Å (5 O)", "moved_from_there_Å": 0.65, "in_the_perfect_film_in_r²SCAN": {"C_Q_MHz": 3.28, "η": 0.72}, "C_Q_MHz": {"r²SCAN": -5.94, "LAK": -6.12, "HSE06": -5.99}, "η": {"r²SCAN": 0.6, "LAK": 0.53, "HSE06": 0.64}}, {"nucleus": "¹¹⁵In of atom 35", "is": "the most changed metal within 4 Å", "neighbours": "O at 2.02, 2.06, 2.06, 2.15 and 2.47 Å; nearest metal In at 3.31 Å", "from_the_defect_Å": 3.27, "in_the_perfect_film": "O at 2.08, 2.08, 2.15, 2.15 and 2.16 Å; nearest metal In at 3.16 Å", "moved_from_there_Å": 0.12, "in_the_perfect_film_in_r²SCAN": {"C_Q_MHz": 170, "η": 0.83}, "C_Q_MHz": {"r²SCAN": 246, "LAK": 246, "HSE06": 260}, "η": {"r²SCAN": 0.82, "LAK": 0.82, "HSE06": 0.81}}], "other_atoms_within_4_Å": {"columns": "the atom (and its neighbours), its distance from the defect in Å, C_Q in MHz in the perfect film in r²SCAN, the same here in r²SCAN, LAK and HSE06, and η here in r²SCAN", "rows": ["O 148 (In3) 2.05 4.33 4.09 3.81 4.30 0.73", "In 25 (5 O, was 4 O) 2.64 -280 -263 -262 -275 0.57", "In 50 (6 O) 2.74 93 -264 -264 -279 0.84", "In 24 (4 O) 3.09 259 255 250 267 0.67", "O 79 (In3) 3.13 3.82 3.74 3.31 4.07 0.65", "O 164 (In3) 3.17 3.47 3.82 3.55 4.13 0.96", "O 144 (In4) 3.28 -2.77 -1.85 -1.67 -2.00 0.84", "In 27 (6 O) 3.42 119 129 126 136 0.75", "O 128 (In3) 3.46 4.30 4.18 3.81 4.52 0.47", "O 83 (In3, was In4) 3.47 1.48 3.56 3.21 3.77 0.35", "In 26 (5 O) 3.49 247 253 251 265 0.52", "O 168 (In3) 3.55 6.21 6.08 5.58 6.40 0.29", "O 81 (In3) 3.57 4.75 -3.48 -3.23 -3.68 0.72", "O 96 (In3) 3.69 5.46 5.08 4.56 5.42 0.68", "O 139 (In3) 3.89 5.48 5.45 4.91 5.80 0.45", "O 150 (In4) 3.93 -1.62 -1.82 -1.66 -1.95 0.69", "In 42 (6 O) 3.96 -195 -183 -181 -195 0.77"]}, "run_times": ["r²SCAN ground state, with core levels and field gradients, in VASP, 2 runs (180 to 181 atoms): 506 to 606 s each on 16 vCPUs (AMD EPYC, Intel Xeon).", "LAK ground state, with core levels and field gradients, in VASP (181 atoms): 807 s on 16 vCPUs (AMD EPYC).", "HSE06 ground state, with core levels and field gradients, in VASP (181 atoms): 2,998 s on 16 vCPUs (AMD EPYC)."]}